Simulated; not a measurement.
{"formula": "Zn3InAlO6", "space_group": "R3m", "property": "surface energy and band edges", "of": {"face": "(1 0 -1 4)", "terminations": ["O, with O at 0.22 Å and Al at 0.50 Å beneath it as cut", "O, with Zn at 0.51 Å beneath it as cut"]}, "method": {"name": "r²SCAN on a slab", "program": "dft"}, "notes": ["The cut parts a slightly buckled plane of atoms, and a face that ends in the whole plane can have very different values.", "The slab's two sides differ, so its energy and stress are their means, and any pair of numbers is in the order of the terminations.", "The slab is bare and stoichiometric. A learned potential (PET-OMat) chose its cut.", "The remaining notes are on the crystal's structure and ground state.", "The gap of an oxide of Zn, Cd, In or tetravalent Sn in r²SCAN is often half the real one."], "caution": "Some of these results are doubtful; see the notes after them.", "structure": {"cell": {"a": 3.249, "c": 41.285}, "sites": [["Zn", "3a", 0, 0, 0], ["Zn", "3a", 0, 0, 0.1222], ["Zn", "3a", 0, 0, 0.5184], ["In", "3a", 0, 0, 0.2592], ["Al", "3a", 0, 0, 0.3944], ["O", "3a", 0, 0, 0.0612], ["O", "3a", 0, 0, 0.1699], ["O", "3a", 0, 0, 0.349], ["O", "3a", 0, 0, 0.44], ["O", "3a", 0, 0, 0.5659], ["O", "3a", 0, 0, 0.9527]], "relaxed_in": "r²SCAN", "starting_structure": "a calculated one, made by putting other elements into a structure from the Materials Project or the Crystallography Open Database and relaxing it with the learned potential PET-OMat", "slab": {"atoms": 66, "thickness_A": 16.3, "surface_cell": {"a": 3.25, "b": 14.26, "gamma": 90.0}}}, "values": {"mean_surface_energy_J_per_m2": null, "ionisation_energy_eV": null, "electron_affinity_eV": null}, "ground_state": {"method": "r²SCAN", "program": "dft", "energy_above_hull_meV_per_atom": 33, "magnetic_order": "none"}, "notes_on_the_results": {"notes": ["As cut, the slab has an electric field inside, from a polar cut or from charge that passes between its sides, and it wasn't relaxed. Another termination of this face needn't have one. Such a field tilts a slab's levels, and makes its energy depend on its thickness. So its figures are unreliable, and none is given as a value.", "The cut breaks 8.6 Zn–O (1.98 Å), 4.3 In–O (2.17 to 2.18 Å) and 2.2 Al–O (1.88 Å) bonds per nm², for the two new faces together."], "on_the_method": {"known_error": "None applies, since it gives no value."}}, "run_times": {"this_property": ["The learned potential PET-OMat, first guess at the structure, which DFT may not use (11 atoms): 17 s on 4 vCPUs (AMD EPYC).", "The learned potential PET-OMat, screening and relaxations of candidate slabs, 5 runs (at most 128 atoms): from 93 s (1 face) to 5.0 min (13 faces) on 16 vCPUs, summing to 15 min.", "r²SCAN single point, 20 runs: from 23 s (77 atoms, 3 k-points, cell with vacuum) to 9.6 min (132 atoms, 36 k-points, cell with vacuum) on 16 vCPUs, summing to 54 min.", "r²SCAN single point, 5 runs: from 11 s (11 atoms, 126 k-points) to 36 s (22 atoms, 72 k-points) on 4 vCPUs (Intel Xeon), summing to 1.9 min.", "r²SCAN relaxation in a fixed cell, 2 runs (6 k-points, cell with vacuum): 51 s (77 atoms, 6 steps) and 2.3 min (121 atoms, 5 steps) on 16 vCPUs (Intel Xeon).", "r²SCAN single point (11 atoms, 120 k-points): 17 s on 4 vCPUs (Intel Xeon 6975P-C).", "r²SCAN single point with band energies (121 atoms, 8 k-points, bands at 22 k-points, cell with vacuum): 1.7 min on 16 vCPUs (AMD EPYC).", "r²SCAN single point with band energies, 2 runs (11 atoms, bands at 1 k-point): 4 s (100 k-points) and 14 s (64 k-points) on 4 vCPUs (Intel Xeon).", "HSE06 single point with band energies (11 atoms, 100 k-points, bands at 1 k-point): 15 s on 16 vCPUs (AMD EPYC).", "HSE06 single point (77 atoms, 3 k-points, cell with vacuum): 86 s on 16 vCPUs (Intel Xeon).", "Together these used 20 vCPU-hours.", "These runs were for 7 cuts of its faces together."]}}